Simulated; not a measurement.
{"formula": "Si2ON2", "space_group": "Cmc2_1", "property": "a dopant's or impurity's charge states, levels and formation energy", "of": {"defect": "interstitial Cu"}, "series": ["Guests between the atoms in Si2ON2 (Cmc2_1)", "Cu between the atoms in different crystals"], "results": {"r²SCAN": {"method": {"name": "r²SCAN supercell at one k-point, searched from several starting structures in PBEsol, corrected for its size, and set against HSE06's band edges, with the energies of the states that are stable or nearly so from a larger supercell of 160 atoms", "program": "VASP 6.6.1 for the supercells and the alignment of the band edges, and our DFT code for the host's permittivities, gap in HSE06 and competing phases, with our own scripts for the search, the relaxations and the size correction", "known_error": "As it's run here, against 10 measured levels of interstitials (all in Si or Ge), this method was 0.08 eV off on average, or 7% of the gap (18% at worst), where guessing mid-gap is 27% off. Any that it didn't find in the gap (2) count as at its edge. That passed our mark. The tests of the method as it's run here weren't blind: the calculation, and our rules for which values count, were refined after results on those cases had been seen, though nothing was fitted to them. Formation energies were checked only for 8 interstitial 3d metals in Si, and were 0.43 eV (16%) from measured ones on average, and mostly too low.", "formation_energies": "They are VASP's, all lowered by 0.01 eV, which is our DFT code's difference from it on single points at a charge of +1, each with its own elements. That is because VASP's PAW files here are lighter."}, "values": {"host_band_gap_in_HSE06_eV": 6.62, "stable_charges": [2, 1, -1], "further_charges_may_be_stable": true, "transition_levels": [{"charges": "+2/+1", "above_valence_band_eV": 0.32, "below_conduction_band_eV": 6.3}, {"charges": "+1/-1", "above_valence_band_eV": 4.68}], "formation_energy_with_fermi_level_at_valence_band_top_eV": {"+2": -0.96, "+1": -0.65, "0": 4.28, "-1": 8.71}, "formation_energy_with_fermi_level_in_mid_gap_eV": 2.66, "growth_for_these_energies": {"favours_the_defect": "most", "chemical_potentials_from_elements_at_0_K_eV": {"Cu": 0.0}, "in_equilibrium_with": ["elemental Cu"]}, "unpaired_electrons": {"+2": 1, "+1": 0, "-1": 0}, "capture_of_a_carrier": {"charge_before": -1, "captures": "hole", "zero_phonon_line_eV": 4.43, "relaxation_energy_eV": 1.68, "mean_phonon_energy_meV": null, "huang_rhys_factor": null, "classical_barrier_to_nonradiative_capture_eV": null, "emission_peak_if_radiative_eV": 2.75, "emission_width_at_300_K_eV": null}}, "bader_charges": {"method": "Bader's partition of r²SCAN's density in our DFT code, on VASP's structures and spins, in units of e. They are usually much smaller than formal charges.", "by_the_cell's_charge": {"+2": {"guest": 1.0, "nearest_neighbours": [{"element": "O", "count": 2, "mean_charge": -1.66, "in_the_perfect_crystal": -1.7}, {"element": "N", "count": 2, "mean_charge": -2.26, "in_the_perfect_crystal": -2.41}]}, "+1": {"guest": 0.67, "nearest_neighbours": [{"element": "O", "count": 1, "mean_charge": -1.66, "in_the_perfect_crystal": -1.7}, {"element": "N", "count": 2, "mean_charge": -2.34, "in_the_perfect_crystal": -2.41}]}, "−1": {"guest": -0.19, "nearest_neighbours": [{"element": "Si", "count": 2, "mean_charge": 2.92, "in_the_perfect_crystal": 3.26}, {"element": "O", "count": 1, "mean_charge": -1.68, "in_the_perfect_crystal": -1.7}]}, "−2": {"guest": -0.15, "nearest_neighbours": [{"element": "Si", "count": 2, "mean_charge": 2.54, "in_the_perfect_crystal": 3.26}, {"element": "O", "count": 1, "mean_charge": -1.69, "in_the_perfect_crystal": -1.7}]}, "−3": {"guest": -0.37, "nearest_neighbours": [{"element": "Si", "count": 3, "mean_charge": 2.61, "in_the_perfect_crystal": 3.26}, {"element": "O", "count": 1, "mean_charge": -1.69, "in_the_perfect_crystal": -1.7}, {"element": "N", "count": 4, "mean_charge": -2.41, "in_the_perfect_crystal": -2.41}]}}}, "second_code": {"method": "Our DFT code repeated the stable states in r²SCAN as single points on VASP's structures and spins, with its own PAW files and its own energies of the elements. It then searched each for a lower electronic state, with the spin free and the atoms held. The structures, the band edges, any change in a larger supercell and any hydrogen-like estimate are taken from the first calculation, so those aren't checked.", "levels_above_valence_band": {"(+2/+1)": {"VASP_eV": 0.32, "dft_eV": 0.33, "difference_as_percent_of_the_gap": 0.3}, "(+1/−1)": {"VASP_eV": 4.68, "dft_eV": 4.69, "difference_as_percent_of_the_gap": 0.2}}, "formation_energy_from_the_elements_in_mid_gap": {"VASP_eV": 2.68, "dft_eV": 2.66, "difference_as_percent": -0.6}, "search_by_charge": {"+2": "It found no state more than 0.05 eV lower.", "+1": "It found no state more than 0.05 eV lower.", "−1": "It found no state more than 0.05 eV lower.", "−2": "It found no state more than 0.05 eV lower.", "−3": "It found no state more than 0.05 eV lower."}}, "g0w0": {"method": "Our DFT code ran G₀W₀ from r²SCAN, without spin–orbit coupling, on the host's own cell, with a k-mesh of 3×3×3, and on the defect's closed shells, with the supercell's 80 sites and one k-point. A closed shell's quasiparticle gives the level with the atoms held, and our own code corrects that for the cell's size, taking its charge as a point. VASP's energy of the relaxation that follows is added where an electron leaves, and subtracted where one arrives. A level that takes several electrons at once is the mean of its steps. These levels weren't converged in the cell's size or checked against measurements, and a d or f level can depend strongly on the functional from which G₀W₀ starts.", "host's_gap_eV": 7.62, "levels": {"(+2/+1)": {"r²SCAN's_level_as_percent_of_HSE06's_gap": 5, "G₀W₀'s_level_above_its_valence_band_eV": 0.45, "as_percent_of_its_gap": 6, "steps": [{"from_charge": 1, "to_charge": 2, "G₀W₀'s_level_with_the_atoms_held_eV": -0.03, "r²SCAN's_relaxation_energy_eV": 0.35, "change_in_a_larger_supercell_eV": 0.12}]}, "(+1/−1)": {"r²SCAN's_level_as_percent_of_HSE06's_gap": 71, "G₀W₀'s_level_above_its_valence_band_eV": 5.29, "as_percent_of_its_gap": 69, "steps": [{"from_charge": 1, "to_charge": 0, "G₀W₀'s_level_with_the_atoms_held_eV": 6.63, "r²SCAN's_relaxation_energy_eV": 1.06, "change_in_a_larger_supercell_eV": 0.03}, {"from_charge": -1, "to_charge": 0, "G₀W₀'s_level_with_the_atoms_held_eV": 3.23, "r²SCAN's_relaxation_energy_eV": 1.69, "change_in_a_larger_supercell_eV": 0.05}]}}}}, "HSE06": {"method": {"name": "HSE06 supercell at one k-point, with the atoms relaxed from where r²SCAN left them after a search in PBEsol, and also from where the other hybrid did, and corrected for its size, with r²SCAN's changes of energy in a larger supercell of 160 atoms", "program": "Our DFT code, after the semilocal runs in VASP 6.6.1, with our own scripts for the search, the relaxations and the size correction", "known_error": "As it's run here, against 9 measured levels of interstitials (all in Si or Ge), this method was 0.13 eV off on average, or 12% of the gap (28% at worst), where guessing mid-gap is 26% off. Any that it didn't find in the gap (2) count as at its edge. That missed our pass mark, since it lacked over a fifth of the levels. It gave no value for 1 more. The tests of the method as it's run here weren't blind: the calculation, and our rules for which values count, were refined after results on those cases had been seen, though nothing was fitted to them."}, "values": {"host_band_gap_eV": 6.6, "stable_charges": [1, -1], "further_charges_may_be_stable": true, "transition_levels": [{"charges": "+1/-1", "above_valence_band_eV": 4.78, "below_conduction_band_eV": 1.82}]}}, "DD-RSH-CAM": {"method": {"name": "DD-RSH-CAM supercell at one k-point, with the atoms relaxed from where r²SCAN left them after a search in PBEsol, and also from where the other hybrid did, and corrected for its size, with r²SCAN's changes of energy in a larger supercell of 160 atoms", "program": "Our DFT code, after the semilocal runs in VASP 6.6.1, with our own scripts for the search, the relaxations and the size correction", "known_error": "As it's run here, against 9 measured levels of interstitials (all in Si or Ge), this method was 0.23 eV off on average, or 20% of the gap (54% at worst), and mostly too high, where guessing mid-gap is 26% off. Any that it didn't find in the gap (2) count as at its edge. That missed our pass mark, since it lacked over a fifth of the levels. It gave no value for 1 more. The tests of the method as it's run here weren't blind: the calculation, and our rules for which values count, were refined after results on those cases had been seen, though nothing was fitted to them."}, "values": {"host_band_gap_eV": 8.13, "stable_charges": [2, 1, -1], "further_charges_may_be_stable": true, "transition_levels": [{"charges": "+2/+1", "above_valence_band_eV": 1.57, "below_conduction_band_eV": 6.55}, {"charges": "+1/-1", "above_valence_band_eV": 6.15, "below_conduction_band_eV": 1.98}]}}}, "formation_energy_from_the_elements_in_mid_gap": {"about": "The guest comes from its element at 0 K, and any atom that it replaces returns to its own, so no compound limits their chemical potentials. The Fermi level is in the middle of HSE06's gap, and each method has its own lowest charge there. The elements have r²SCAN's structures and magnetic orders in each method, but for weak moments and moves worth under 0.05 eV, and any change that r²SCAN found in a larger supercell is added in each. Unless it's noted otherwise, the r²SCAN and rev-vdW-DF2 values are VASP's, shifted by our DFT code's difference from it on single points in r²SCAN. The HSE06 value comes from the same code and supercells as its levels, with no dispersion forces. The rev-vdW-DF2 value comes from single points in VASP on r²SCAN's structures and spins, at each charge within 0.5 eV of the lowest in r²SCAN. HSE06's and rev-vdW-DF2's formation energies haven't been checked against measurements.", "r²SCAN": {"program": "VASP, shifted towards our DFT code", "charge": 1, "energy_eV": 2.66}, "HSE06": {"program": "our DFT code", "charge": 1, "energy_eV": 2.41, "by_charge_with_fermi_level_at_valence_band_top_eV": {"+1": -0.89, "−1": 8.66}}, "rev-vdW-DF2": {"program": "VASP, shifted towards our DFT code", "charge": 1, "energy_eV": 2.46}, "agreement": {"on_the_sign": "they agree", "spread_eV": 0.25, "spread_as_percent_of_the_mean_size": 10}}, "explaining_quantities": {"about": "These are for the first supercell, and the charges that came out stable, except those whose energy is only an estimate. Each functional relaxes from the last one's structure, and stops once it's predicted to gain under 8 meV more (16 in r²SCAN, after its first step), so distances may be a few hundredths of an Å off its own minimum, or still the last one's. One k-point can split bonds that should be equal, by as much as 6% for a soft centre in a narrow gap, and so a splitting of that size doesn't show a real distortion. A guest's move off its site may be false too. Orbitals are Kohn–Sham ones at the supercell's one k-point, which misses the band edges, and count from that functional's own valence-band top with no correction for the cell's charge, so they aren't transition levels. The nearest atoms needn't all be bonded.", "host_band_edges_on_r²SCAN's_structure_with_the_mean_potentials_aligned": {"r²SCAN": {"valence_band_top_eV": 0.0, "conduction_band_bottom_eV": 5.63}, "HSE06": {"valence_band_top_eV": -0.72, "conduction_band_bottom_eV": 5.9}}, "host_static_permittivity_in_r²SCAN_principal_values": [5.4, 6.1, 6.5], "r²SCAN": {"moments_and_shares": "within VASP's atomic spheres", "by_charge": {"+2": {"nearest_atoms_Å": {"N": [2.17, 2.18], "O": [2.29, 2.29, 2.68]}, "largest_move_of_a_host_atom_Å": 0.2, "the_cell's_moment_μB": 1, "moment_on_the_guest_μB": 0.45, "highest_filled_orbital": {"eV": -0.21, "percent_on_the_guest": 4}, "lowest_empty_orbital": {"eV": -0.17, "percent_on_the_guest": 60}}, "+1": {"no_atom_moved_in_this_functional": true, "nearest_atoms_Å": {"N": [2.11, 2.11], "O": [2.17, 2.69]}, "largest_move_of_a_host_atom_Å": 0.15, "the_cell's_moment_μB": 0, "highest_filled_orbital": {"eV": 0.91, "percent_on_the_guest": 89}, "lowest_empty_orbital": {"eV": 5.08, "percent_on_the_guest": 49}}, "-1": {"nearest_atoms_Å": {"O": [2.13], "Si": [2.34, 2.34], "N": [2.7]}, "largest_move_of_a_host_atom_Å": 0.94, "the_cell's_moment_μB": 0, "highest_filled_orbital": {"eV": 2.31, "percent_on_the_guest": 41}, "lowest_empty_orbital": {"eV": 5.66, "percent_on_the_guest": 25}}, "-2": {"is_settled": false, "nearest_atoms_Å": {"O": [2.16], "Si": [2.33, 2.33], "N": [2.7]}, "largest_move_of_a_host_atom_Å": 1.17, "the_cell's_moment_μB": 1, "moment_on_the_guest_μB": 0.11, "highest_filled_orbital": {"eV": 4.03, "percent_on_the_guest": 32}, "lowest_empty_orbital": {"eV": 5.32, "percent_on_the_guest": 30}}, "-3": {"is_settled": false, "nearest_atoms_Å": {"Si": [2.38, 2.42, 2.87], "N": [2.52, 2.58, 2.76, 2.83], "O": [2.64]}, "largest_move_of_a_host_atom_Å": 1.11, "the_cell's_moment_μB": 0, "highest_filled_orbital": {"eV": 2.98, "percent_on_the_guest": 32}, "lowest_empty_orbital": {"eV": 5.69, "percent_on_the_guest": 27}}}}, "HSE06": {"moments_and_shares": "Hirshfeld's and Voronoi's, in our DFT code", "by_charge": {"+1": {"nearest_atoms_Å": {"N": [2.17, 2.17], "O": [2.21, 2.63]}, "largest_move_of_a_host_atom_Å": 0.13, "the_cell's_moment_μB": 0, "highest_filled_orbital": {"eV": 0.33, "percent_on_the_guest": 68}, "lowest_empty_orbital": {"eV": 6.09, "percent_on_the_guest": 36}}, "-1": {"nearest_atoms_Å": {"O": [2.13], "Si": [2.36, 2.37], "N": [2.69]}, "largest_move_of_a_host_atom_Å": 0.95, "the_cell's_moment_μB": 0, "highest_filled_orbital": {"eV": 2.54, "percent_on_the_guest": 31}, "lowest_empty_orbital": {"eV": 6.54, "percent_on_the_guest": 16}}, "-2": {"is_settled": false, "nearest_atoms_Å": {"O": [2.15], "Si": [2.35, 2.35], "N": [2.7]}, "largest_move_of_a_host_atom_Å": 1.17, "the_cell's_moment_μB": 1, "moment_on_the_guest_μB": 0.16, "highest_filled_orbital": {"eV": 4.43, "percent_on_the_guest": 22}, "lowest_empty_orbital": {"eV": 6.15, "percent_on_the_guest": 20}}, "-3": {"is_settled": false, "nearest_atoms_Å": {"Si": [2.38, 2.44, 2.88], "N": [2.54, 2.6, 2.75, 2.82], "O": [2.66]}, "largest_move_of_a_host_atom_Å": 1.1, "the_cell's_moment_μB": 0, "highest_filled_orbital": {"eV": 3.17, "percent_on_the_guest": 24}, "lowest_empty_orbital": {"eV": 6.59, "percent_on_the_guest": 19}}}}, "DD-RSH-CAM": {"moments_and_shares": "Hirshfeld's and Voronoi's, in our DFT code", "by_charge": {"+3": {"is_settled": false, "nearest_atoms_Å": {"O": [2.01, 2.31], "N": [2.12, 2.21]}, "largest_move_of_a_host_atom_Å": 0.24, "the_cell's_moment_μB": 2, "moment_on_the_guest_μB": 0.87, "highest_filled_orbital": {"eV": -0.13, "percent_on_the_guest": 0}, "lowest_empty_orbital": {"eV": 3.16, "percent_on_the_guest": 0}}, "+2": {"nearest_atoms_Å": {"N": [2.14, 2.15], "O": [2.3, 2.58]}, "largest_move_of_a_host_atom_Å": 0.27, "the_cell's_moment_μB": 1, "moment_on_the_guest_μB": 0.92, "highest_filled_orbital": {"eV": -0.28, "percent_on_the_guest": 0}, "lowest_empty_orbital": {"eV": 5.18, "percent_on_the_guest": 84}}, "+1": {"nearest_atoms_Å": {"N": [2.31, 2.31], "O": [2.34, 2.45, 2.63]}, "largest_move_of_a_host_atom_Å": 0.13, "the_cell's_moment_μB": 0, "highest_filled_orbital": {"eV": -0.23, "percent_on_the_guest": 0}, "lowest_empty_orbital": {"eV": 7.75, "percent_on_the_guest": 35}}, "-1": {"nearest_atoms_Å": {"O": [2.16], "Si": [2.41, 2.42], "N": [2.63, 2.66]}, "largest_move_of_a_host_atom_Å": 0.92, "the_cell's_moment_μB": 0, "highest_filled_orbital": {"eV": 3.15, "percent_on_the_guest": 31}, "lowest_empty_orbital": {"eV": 8.3, "percent_on_the_guest": 13}}, "-2": {"is_settled": false, "nearest_atoms_Å": {"O": [2.17], "Si": [2.4, 2.4], "N": [2.64, 2.65]}, "largest_move_of_a_host_atom_Å": 1.18, "the_cell's_moment_μB": 1, "moment_on_the_guest_μB": 0.17, "highest_filled_orbital": {"eV": 4.97, "percent_on_the_guest": 24}, "lowest_empty_orbital": {"eV": 7.88, "percent_on_the_guest": 20}}, "-3": {"is_settled": false, "nearest_atoms_Å": {"Si": [2.39, 2.48, 2.9], "N": [2.61, 2.66, 2.7, 2.8], "O": [2.64]}, "largest_move_of_a_host_atom_Å": 1.06, "the_cell's_moment_μB": 0, "highest_filled_orbital": {"eV": 3.72, "percent_on_the_guest": 23}, "lowest_empty_orbital": {"eV": 8.39, "percent_on_the_guest": 17}}}}}, "structure": {"host": {"relaxed_in": "r²SCAN", "relaxed_by": "our DFT code", "cell": {"a": 8.885, "b": 5.501, "c": 4.856}, "sites": [["Si", "8b", 0.1768, 0.1507, 0], ["O", "4a", 0, 0.2111, 0.0515], ["N", "8b", 0.2182, 0.1241, 0.6551]], "starting_structure": "a measured one from the Crystallography Open Database"}, "defect_in_r²SCAN": {"supercell_vectors_Å": [[8.885, -5.501, 0.0], [-8.885, -5.501, 0.0], [0.0, -5.501, -9.712]], "the_16_nearest_atoms_from_the_guest_by_charge_Å": {"+2": [["N", -1.77, 1.1, 0.59], ["N", 1.78, 1.1, 0.59], ["O", 0.01, -2.28, 0.08], ["O", 0.0, 0.68, -2.18], ["O", 0.01, 0.67, 2.59], ["Si", -2.9, -0.07, -0.12], ["Si", 2.91, -0.07, -0.12], ["N", -2.49, -1.56, 0.64], ["Si", -1.57, 1.03, 2.36], ["Si", 1.58, 1.03, 2.36], ["N", 2.51, -1.57, 0.64], ["N", -2.48, -0.22, -1.78], ["N", 2.49, -0.22, -1.78], ["O", 0.01, 3.07, 0.13], ["Si", -1.56, 2.73, -0.13], ["Si", 1.57, 2.73, -0.13]], "+1": [["N", -1.82, 0.82, 0.7], ["N", 1.82, 0.82, 0.7], ["O", 0.0, 0.36, -2.14], ["O", 0.0, -2.68, 0.2], ["O", 0.0, 0.39, 2.73], ["O", 0.0, 2.8, 0.23], ["Si", 1.56, 2.42, -0.03], ["Si", -1.56, 2.42, -0.03], ["Si", -2.88, -0.38, -0.03], ["Si", 2.89, -0.38, -0.03], ["Si", -1.57, 0.72, 2.44], ["Si", 1.57, 0.72, 2.45], ["Si", 1.59, 0.73, -2.45], ["Si", -1.59, 0.73, -2.46], ["N", 2.51, -0.52, -1.7], ["N", -2.51, -0.51, -1.7]], "-1": [["O", -0.02, -1.84, -1.07], ["Si", 1.32, 1.52, 1.18], ["Si", -1.35, 1.52, 1.17], ["N", 2.46, -0.95, -0.55], ["N", 1.98, 1.81, -0.53], ["N", -2.51, -0.96, -0.56], ["N", -2.0, 1.81, -0.53], ["O", -0.02, 1.65, 2.24], ["Si", 1.58, -2.22, -1.32], ["Si", -1.62, -2.22, -1.32], ["N", 2.47, 0.39, 1.89], ["N", -2.5, 0.38, 1.89], ["Si", 2.86, 0.57, -1.3], ["Si", -2.89, 0.57, -1.3], ["Si", 2.85, -1.1, 1.13], ["Si", -2.88, -1.1, 1.13]], "-2, not settled": [["O", -0.01, -1.76, -1.24], ["Si", 1.17, 1.72, 1.04], ["Si", -1.18, 1.72, 1.04], ["N", 2.48, -0.82, -0.7], ["N", -2.5, -0.82, -0.7], ["N", 1.94, 1.95, -0.69], ["N", -1.94, 1.94, -0.69], ["O", -0.01, 1.69, 2.36], ["Si", 1.61, -2.08, -1.46], ["Si", -1.62, -2.08, -1.46], ["N", 2.44, 0.57, 1.74], ["N", -2.45, 0.57, 1.74], ["Si", 2.84, -0.91, 1.0], ["Si", -2.86, -0.91, 1.0], ["Si", 2.84, 0.73, -1.43], ["Si", -2.85, 0.72, -1.43]], "-3, not settled": [["Si", -0.95, 2.09, 0.29], ["Si", 1.35, -0.73, -1.81], ["Si", -1.34, -0.82, -1.83], ["N", 1.93, -0.91, 1.33], ["N", -1.93, -1.07, 1.34], ["O", -0.01, -0.15, -2.64], ["N", 2.49, 0.46, -1.11], ["N", -2.57, 0.29, -1.14], ["Si", -2.81, 0.2, 0.56], ["Si", 1.54, -2.42, 0.51], ["Si", 2.88, 0.32, 0.55], ["Si", -1.51, -2.56, 0.55], ["O", 0.05, -2.94, 0.93], ["N", -2.35, 1.67, 1.32], ["N", -1.81, -2.44, -1.13], ["N", 1.95, -2.32, -1.15]]}}}, "notes": {"on all the methods": ["Charges from +3 to −5 were calculated, in a supercell of 80 atoms whose images lie 10.4 Å apart. There, at one mean-value k-point, away from Γ, VASP relaxed 144 defect structures with PBEsol, and then, with r²SCAN, the best at each charge that the defect held. A relaxation stops, often at its first step in the second functional, once it is predicted to gain under 4 meV more in the first or 8 meV in the second (16 after its first step), and that gain is counted. One that runs out of steps may have up to 50 meV left. The size correction (after Kumagai and Oba) uses a static permittivity of 5.4 to 6.5 by axis. Of the structures in PBEsol, 72 began from random places, at charges of +2, +1, 0, −1, −2 and −3, and one of these came to no usable end. Where PBEsol left other forms near the best there, the lowest few were relaxed in r²SCAN too. Last, 19 in PBEsol began from the best structure of a nearby charge, which led to a lower state at a charge of −4. That stage, with its finds carried to nearby charges, lowered the first supercell's own state by 0.11 eV at −4. Since the first supercell's size can decide between close structures, six more of them, at charges of +2, +1 and −1, were relaxed in r²SCAN in a larger one too. No clearly lower state came of that.", "Only its likeliest places and some random ones were calculated, so a lower one may have been missed.", "A guest that takes a host atom's site, and leaves that atom between the others, can count as this defect too, but the search often misses such forms. The values aren't compared with those of the two as separate defects, which may cost less.", "Only the nearest neighbours are listed, so longer bonds may be left out.", "Every value leaves out spin–orbit coupling, which in r²SCAN hardly changes the host's gap.", "The host was relaxed with its symmetry kept. On a coarser k-mesh that both codes took, VASP's gap with the supercell's PAW files differs from our DFT code's in HSE06 by +0.005 eV (+0.1%), and in DD-RSH-CAM by +0.015 eV (+0.2%).", "DD-RSH-CAM's share of exact exchange comes from the electronic permittivity in r²SCAN, and wasn't made self-consistent. Fitted to the screening in the random-phase approximation on r²SCAN's bands, its inverse range is 1.41 Å⁻¹.", "The search can still miss a lower structure. In 91 settled defects of a random sample, twelve further random starting structures at each charge that they held lowered the least energy at some Fermi level by over 0.1 eV in 11, in r²SCAN's first supercell. The median of those falls was 0.4 eV (17% of the gap), and the largest 1.9 eV. Counting unstable charges too, 27 of 424 states fell by over 0.1 eV. This record's values include no such further random structures.", "At a charge of −4, the search's last stage replaced its earlier state, for a gain of under 0.5 eV. That earlier state could still be the lower in a larger supercell or a hybrid.", "To scale any error here, 0.1 eV is 1.5% of this crystal's gap in HSE06. The tests and other runs of ours that the methods' notes cite mostly used earlier builds of the programs."], "on r²SCAN": ["Aligned by the mean electrostatic potential, HSE06's valence-band top lies 0.72 eV below r²SCAN's, and its conduction-band bottom 0.27 eV above r²SCAN's, whose gap is 5.63 eV with the supercell's settings. Unless it is said below, a deep level stays put while those edges move, so its depth changes by that edge's shift.", "With r²SCAN, VASP also relaxed the states that are stable or nearly so in a larger supercell, of 160 atoms whose images lie 13.2 Å apart, and corrected them likewise. That changed their energies by −0.15 eV at +2, −0.03 eV at +1, 0.00 eV at 0, +0.05 eV at −1, +0.13 eV at −2 and +0.15 eV at −3. The results include those changes, while the structures and the relaxation that follows a capture are the first cell's. Any other charge takes the change of the nearest one that was repeated. Counting from the valence-band top, the first cell alone gave (+2/+1) at 0.19 eV; (+1/−1) at 4.64 eV; (−1/−2) at 6.18 eV; (−2/−3) at 6.49 eV. Not all of that is settled. A still larger cell might move (+2/+1) by up to as much again, either way.", "The level (+1/−1) takes more than one electron at once (negative U), and there the charge 0 lies 0.25 eV higher.", "At a charge of +1, it has 2 N at 2.11 Å and 1 O at 2.17 Å. At a charge of +2, with one unpaired electron and 50% of the atoms' spin on one Cu, it has 2 N at 2.17 Å and 2 O at 2.29 Å. At a charge of −1, it has 1 O at 2.13 Å and 2 Si at 2.34 Å, and one O atom has moved 0.9 Å away from it. At a charge of −2, with one unpaired electron and 71% of the atoms' spin on one Cu, one O and two Si, it has 1 O at 2.16 Å and 2 Si at 2.33 Å, and one O atom has moved 1.2 Å away from it.", "At a charge of −1 the defect can capture a hole from the valence-band top, which frees 4.43 eV. The atoms then move, by 11.9 amu^½ Å in mass-weighted distance, and give 1.68 eV to phonons, so the emission peaks at 2.75 eV. Of that relaxation, 0.27 eV is the correction for the cell's size, mostly for the ions' polarisation beyond it. The motion and its forces are only those within the cell. Any error in HSE06's gap passes into these energies. So this capture's relaxation probably includes a step from one well to another, which one pair of parabolas doesn't describe, and no phonon energy, Huang–Rhys factor, barrier or width is given. This capture is at the level (0/−1), 4.43 eV above the valence-band top and 2.18 eV below the conduction-band bottom. That isn't among the levels above, since the state at a charge of 0 misses being stable by 0.25 eV where it comes nearest. In that state, with one unpaired electron and 52% of the atoms' spin on one Cu, it has 2 N at 2.39 Å, 3 O at 2.45 to 2.85 Å and 2 Si at 2.83 Å. This isn't the light of a transition within Cu's own d or f shells, which wasn't calculated. The hole is taken from its band's edge, though by this method it first traps itself in this crystal, by 0.26 eV, which would lower the zero-phonon line by as much. In our tests of an earlier version of this method in GaN, emission peaks were 0.15 to 0.9 eV too low, or 4 to 26% of its gap.", "Where Cu has a partly filled d or f shell, its levels are less sure, since r²SCAN misplaces such a shell.", "A charge more negative than −1 would be unusual for this defect, and isn't counted. Its last electrons may be trapped on the host's atoms beside it. Whether a charge more negative than −1 is stable isn't known, since that turns on an energy that this method can't give.", "These numbers aren't settled, and are only for information. With the Fermi level at the valence-band top, the formation energy came out at 14.97 eV at a charge of −2, 21.48 eV at −3, 28.77 eV at −4 and 36.13 eV at −5. Counted from the valence-band top, the runs put the level (−1/−2) at 6.26 eV and the level (−2/−3) at 6.51 eV.", "With the Fermi level at the valence-band top, the formation energy is 1.12 eV at a charge of +3. By these runs that charge is never stable, and in a larger cell the defect may not keep it.", "With the Fermi level less than 0.65 eV above the valence-band top its energy is below zero, so it would form until it had pushed the Fermi level back.", "The size correction reaches 1.6 eV in the first supercell, so the energy at a charge of +2 is less sure. The level (+2/+1) lies inside r²SCAN's own valence band, and would leave the gap if it moved with that edge to HSE06's. By this method, the last hole at a charge of +2 is bound hardly more deeply, if at all, than one that traps itself in the perfect crystal, which gains 0.26 eV with its self-interaction avoided. So it may belong or pass to the host, and that charge may not be stable. HSE06 often makes so wide a gap too narrow, by a few tenths of an eV or, in the widest, by over 2 eV, so levels may lie further from one edge or both than is given, and one just inside the true gap may be missed. The edges' error also passes into the formation energies of charged states, and of those with a shallow or localised carrier.", "The chemical potentials rest on energies at 0 K in r²SCAN, by our DFT code, of the elements, the host and any competing phases, each relaxed within its symmetry and searched for lower magnetic states in small cells. Those phases were picked from lists of known and predicted crystals by earlier calculations and learned potentials' estimates, so one may have been missed. Unmeasured cells that seem to be only the host with a little of the guest weren't counted."], "on HSE06": ["Our DFT code then relaxed the perfect cell and eleven of the defect's structures in HSE06, on the same lattice. The perfect cell's atoms hardly moved. The valence-band top and the gap of 6.60 eV are HSE06's by our DFT code for the crystal's own cell, whose atoms were relaxed likewise, but on a k-mesh and with its symmetry kept. That narrowed the gap by 0.02 eV.", "The study in r²SCAN has these doubts. A charge more negative than −1 would be unusual for this defect, and isn't counted. Its last electrons may be trapped on the host's atoms beside it. Whether a charge more negative than −1 is stable isn't known, since that turns on an energy that this method can't give. The hybrid started only from its structures and what those became in the other hybrid, so a level beside a charge of −2 isn't settled here either.", "At each structure's end our DFT code searched for a lower electronic state, with the net spin free. The atoms were held in that search, so it can miss a state that is lower only once they have moved. At a charge of +3 it found a state 0.72 eV lower, with a net moment of 0.0 μB, which isn't counted, since a carrier is in a band or a wide orbital there, which gains too much by exchange with itself in so small a cell.", "At a charge of +1 the defect was also relaxed from the structure and spin that it has in DD-RSH-CAM, which gave no clearly lower state that it holds tightly.", "With r²SCAN, VASP also relaxed the states that are stable or nearly so in a larger supercell, of 160 atoms whose images lie 13.2 Å apart, and corrected them likewise. That changed their energies by −0.15 eV at +2, −0.03 eV at +1, 0.00 eV at 0, +0.05 eV at −1, +0.13 eV at −2 and +0.15 eV at −3. HSE06 wasn't run in that cell, and its energies at those charges are given the same changes. A still larger cell might move a level by up to as much again, either way. Any other charge takes the change of the nearest one that was repeated.", "As the Fermi level rises through the gap, the defect's charge seems to go from +1 to −1, then −2, then −3. (+1/−1) lies 4.78 eV above the valence-band top and 1.82 eV below the conduction-band bottom. It takes more than one electron at once (negative U), and there the charge 0 lies 0.24 eV higher. (−1/−2) isn't settled, and came out 6.25 eV above the valence-band top and 0.34 eV below the conduction-band bottom. (−2/−3) isn't settled, and came out 6.33 eV above the valence-band top and 0.27 eV below the conduction-band bottom.", "Counting from the valence-band top, the study from r²SCAN's energies, in HSE06's gap of 6.62 eV on r²SCAN's structure, has (+2/+1) at 0.32 eV; (+1/−1) at 4.68 eV; (−1/−2) at 6.26 eV; (−2/−3) at 6.51 eV. Not all of that study's levels are settled.", "At a charge of +1, it has 2 N at 2.17 Å and 2 O at 2.21 to 2.63 Å. At a charge of −1, it has 1 O at 2.13 Å and 2 Si at 2.37 Å, and one O atom has moved 0.9 Å away from it. At a charge of −2, with one unpaired electron and 66% of the atoms' spin on two Si, one Cu and one O, it has 1 O at 2.15 Å and 2 Si at 2.35 Å, and one O atom has moved 1.2 Å away from it.", "The defect's own relaxation in HSE06 gained 0.03 eV at +3, 0.05 eV at +2, 0.03 eV at +1, 0.02 eV at 0, 0.01 eV at −1, 0.01 eV at −2, 0.02 eV at −3, 0.02 eV at −4 and 0.03 eV at −5.", "The following capture's numbers are only for information, and aren't settled, since one of its two states isn't counted as stable. At a charge of −1 the defect can capture a hole from the valence-band top, which frees 4.54 eV. Of that relaxation, 0.27 eV is the correction for the cell's size, mostly for the ions' polarisation beyond it. The motion and its forces are only those within the cell. By the forces that set off that motion, the phonons' mean energy is 59 meV, and so the Huang–Rhys factor is 33. That makes the band 0.80 eV wide at half its height in the cold, and 0.88 eV at 300 K. The two states' parabolas cross 0.87 eV up, which is the classical barrier to capture without light. Any error in HSE06's gap passes into these energies. This capture is at the level (0/−1), 4.54 eV above the valence-band top and 2.06 eV below the conduction-band bottom. That isn't among the levels above, since the state at a charge of 0 misses being stable by 0.24 eV where it comes nearest. In that state, with one unpaired electron and 42% of the atoms' spin on one Cu, it has 2 N at 2.41 Å, 3 O at 2.47 to 2.84 Å and 2 Si at 2.84 Å.", "Where Cu has a partly filled d or f shell, its levels are less sure, since its starting structures and spins come from semilocal functionals, and a hybrid too can misplace such a shell. That near the conduction-band bottom, and at so high a charge, (−2/−3) may not lie in the gap at all, given the error of the correction for the cell's size.", "HSE06 often makes so wide a gap too narrow, by a few tenths of an eV or, in the widest, by over 2 eV, so levels may lie further from one edge or both than is given, and one just inside the true gap may be missed."], "on DD-RSH-CAM": ["Our DFT code then relaxed the perfect cell and eleven of the defect's structures in DD-RSH-CAM, on the same lattice. The perfect cell's atoms moved by up to 0.09 Å, which gained 0.27 eV, and the defect's structures were given the same moves beforehand. The valence-band top and the gap of 8.13 eV are DD-RSH-CAM's by our DFT code for the crystal's own cell, whose atoms were relaxed likewise, but on a k-mesh and with its symmetry kept. That narrowed the gap by 0.09 eV. DD-RSH-CAM's share of exact exchange falls from 100% at short range to 31% at long range, which is the inverse of the crystal's electronic permittivity, and is half way between at 0.3 Å.", "The study in r²SCAN has these doubts. A charge more negative than −1 would be unusual for this defect, and isn't counted. Its last electrons may be trapped on the host's atoms beside it. Whether a charge more negative than −1 is stable isn't known, since that turns on an energy that this method can't give. The hybrid started only from its structures and what those became in the other hybrid, so a level beside a charge of −2 isn't settled here either.", "At a charge of +3 the last holes include some on the host's atoms, up to 5.9 Å from the guest. Their level of 0.48 eV is hardly deeper, if at all, than that of a hole in the perfect crystal, which we estimate at 0.81 eV. So that charge isn't counted. Whether a charge more positive than +2 is stable isn't known.", "At each structure's end our DFT code searched for a lower electronic state, with the net spin free. The atoms were held in that search, so it can miss a state that is lower only once they have moved. For the states that count it found none more than 0.03 eV lower.", "At a charge of +1 the defect was also relaxed from the structure and spin that it has in HSE06, which gave no clearly lower state that it holds tightly.", "With r²SCAN, VASP also relaxed the states that are stable or nearly so in a larger supercell, of 160 atoms whose images lie 13.2 Å apart, and corrected them likewise. That changed their energies by −0.15 eV at +2, −0.03 eV at +1, 0.00 eV at 0, +0.05 eV at −1, +0.13 eV at −2 and +0.15 eV at −3. DD-RSH-CAM wasn't run in that cell, and its energies at those charges are given the same changes. A still larger cell might move a level by up to as much again, either way. Any other charge takes the change of the nearest one that was repeated.", "As the Fermi level rises through the gap, the defect's charge seems to go from +3 to +2, then +1, then −1, then −2, then −3. (+3/+2) isn't settled, and came out 0.48 eV above the valence-band top and 7.64 eV below the conduction-band bottom. (+2/+1) lies 1.57 eV above the valence-band top and 6.55 eV below the conduction-band bottom. (+1/−1) lies 6.15 eV above the valence-band top and 1.98 eV below the conduction-band bottom. It takes more than one electron at once, but there the charge 0 lies 0.03 eV higher, so near that a negative U isn't shown. (−1/−2) isn't settled, and came out 7.43 eV above the valence-band top and 0.70 eV below the conduction-band bottom. (−2/−3) isn't settled, and came out 7.49 eV above the valence-band top and 0.64 eV below the conduction-band bottom.", "Counting from the valence-band top, the study from r²SCAN's energies, in HSE06's gap of 6.6 eV, has (+2/+1) at 0.32 eV; (+1/−1) at 4.68 eV; (−1/−2) at 6.26 eV; (−2/−3) at 6.51 eV. Not all of that study's levels are settled.", "At a charge of +1, it has 2 N at 2.31 Å and 3 O at 2.34 to 2.63 Å. At a charge of +2, with one unpaired electron and 91% of the atoms' spin on one Cu, it has 2 N at 2.15 Å and 3 O at 2.30 to 2.58 Å. At a charge of +3, with two unpaired electrons and 81% of the atoms' spin on one Cu and one N, it has 2 O at 2.01 to 2.31 Å and 2 N at 2.12 to 2.21 Å. At a charge of −1, it has 1 O at 2.16 Å, 2 Si at 2.42 Å and 2 N at 2.63 to 2.66 Å, and one O atom has moved 0.9 Å away from it. At a charge of −2, with one unpaired electron and 66% of the atoms' spin on two Si, one Cu and one O, it has 1 O at 2.17 Å, 2 Si at 2.40 Å and 2 N at 2.64 Å, and one O atom has moved 1.2 Å away from it.", "The defect's own relaxation in DD-RSH-CAM gained 0.75 eV at +3, 0.13 eV at +2, 0.09 eV at +1, 0.05 eV at 0, 0.05 eV at −1, 0.08 eV at −2, 0.15 eV at −3, 0.14 eV at −4 and 0.28 eV at −5.", "The following capture's numbers are only for information, and aren't settled, since one of its two states isn't counted as stable. At a charge of −1 the defect can capture a hole from the valence-band top, which frees 6.12 eV. Of that relaxation, 0.27 eV is the correction for the cell's size, mostly for the ions' polarisation beyond it. The motion and its forces are only those within the cell. By the forces that set off that motion, the phonons' mean energy is 59 meV, and so the Huang–Rhys factor is 38. That makes the band 0.86 eV wide at half its height in the cold, and 0.95 eV at 300 K. The two states' parabolas cross 1.7 eV up, which is the classical barrier to capture without light. Any error in DD-RSH-CAM's gap passes into these energies. This capture is at the level (0/−1), 6.12 eV above the valence-band top and 2.01 eV below the conduction-band bottom. That isn't among the levels above, since the state at a charge of 0 misses being stable by 0.03 eV where it comes nearest. In that state, with one unpaired electron and 43% of the atoms' spin on one Cu, it has 6 N at 2.48 to 3.02 Å, 3 O at 2.54 to 2.79 Å and 2 Si at 2.86 Å.", "Where Cu has a partly filled d or f shell, its levels are less sure, since its starting structures and spins come from semilocal functionals, and a hybrid too can misplace such a shell.", "In the study in r²SCAN, the last hole at a charge of +2 is bound hardly more deeply, if at all, than one that traps itself in the perfect crystal, which gains 0.26 eV with its self-interaction avoided. So it may belong or pass to the host, and that charge may not be stable. In our tests on oxides of Zn, Cd or main-group metals, DD-RSH-CAM's gap was usually wider than the measured one, in nine of them by 0.7 eV on average. So this gap may be too wide, and levels may lie nearer one edge or both than is given.", "The search can miss holes that are trapped on separate anions, and the hybrid was given a further start for them only where its notes say so, on one choice of atoms. So a state with several holes may lie lower than any here, by some tenths of an eV or more, which would move or add levels on the valence band's side."]}, "run_times": ["HSE06 single point, with a search for lower states, in our DFT code, 2 runs (80 to 81 atoms): 199 to 276 s each on 8 vCPUs (AMD EPYC).", "HSE06 relaxation, with a search for lower states, in our DFT code, 12 runs (80 to 81 atoms): 94 to 1,224 s each on 8 vCPUs (AMD EPYC, Intel Xeon).", "HSE06 band edges of the host in our DFT code (10 atoms): 11 s on 16 vCPUs (AMD EPYC).", "HSE06 relaxation of the host's own cell in our DFT code (10 atoms): 100 s on 8 vCPUs (Intel Xeon).", "HSE06 band edges of the host in our DFT code (10 atoms): 27 s on 8 vCPUs (Intel Xeon).", "DD-RSH-CAM single point, with a search for lower states, in our DFT code, 2 runs (80 to 81 atoms): 254 to 376 s each on 8 vCPUs (AMD EPYC).", "DD-RSH-CAM relaxation, with a search for lower states, in our DFT code, 12 runs (80 to 81 atoms): 207 to 3,109 s each on 8 vCPUs (AMD EPYC, Intel Xeon).", "DD-RSH-CAM band edges of the host in our DFT code (10 atoms): 16 s on 16 vCPUs (AMD EPYC).", "DD-RSH-CAM relaxation of the host's own cell in our DFT code (10 atoms): 52 s on 8 vCPUs (AMD EPYC).", "DD-RSH-CAM band edges of the host in our DFT code (10 atoms): 79 s on 8 vCPUs (Intel Xeon).", "HSE06 single point of a reference in our DFT code (1 atoms): 38 s on 8 vCPUs (AMD EPYC).", "r²SCAN single point, with a search for lower states, in our DFT code, 6 runs (80 to 81 atoms): 37 to 173 s each on 8 vCPUs (AMD EPYC, Intel Xeon).", "r²SCAN single point of a reference in our DFT code (1 atoms): 4 s on 8 vCPUs (AMD EPYC).", "G₀W₀ of the host in our DFT code (10 atoms): 10 s on 16 vCPUs (AMD EPYC).", "G₀W₀ of a doped supercell in our DFT code, 3 runs (81 atoms): 92 to 144 s each on 16 vCPUs (AMD EPYC, Intel Xeon)."]}